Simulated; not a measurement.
{"formula": "MgPtSc2O6", "space_group": "R-3", "property": "orbital make-up of the electronic states", "method": {"name": "r²SCAN, with Löwdin's projections of the states", "program": "our DFT code", "known_error": "In our tests on 61 crystals, our DFT code and VASP agreed within 0.05 eV on a centre and 1 point on a share nine times in ten, but another choice of orbitals often changes a share by 10 to 60% of itself, and typically moves a centre by 0.1 eV, or by 0.3 for an early metal's d and 0.7 for a metal's p."}, "notes": ["Our DFT code projects the states on free atoms' orbitals, made orthogonal by Löwdin's method, and our own script averages over energy, so counts and shares are approximate.", "A shell's centre is the mean energy of the middle 80% of its filled states, over all its element's atoms, and its marks are the means around their 10% and 90% points. Its count includes its share of the bonds, so a formally empty shell has one too.", "What a shell has below the lowest energy that is counted, as in the 2s bands of N, O and F, is left out, so its count can be short.", "Energies are from the valence-band top, and states are counted down to −12 eV. A shell may have gaps between its marks, so its centre is a mean and needn't be a level. Weight in a distant band can pull a mark far out, and the centre too.", "The shares of the highest filled and the lowest empty state are means over any states that are degenerate with them. Those within 0.3 eV can differ, since a flatter band nearby can outweigh that state.", "The rest of the states lies in shells that aren't named, such as most elements' outer s, or in no orbital, as between the atoms. Most metals' empty p shells aren't projected on, so their neighbours' counts and shares take in part of that weight.", "The d shell of Sc is wide enough to take in part of the neighbours' states, so its weight in the filled states can be too high.", "These states are calculated without spin–orbit coupling, which would split Pt 5d.", "The remaining notes are on the crystal's structure and ground state.", "In our tests on compounds of Rh, Ir, Pd, Pt or Au with oxygen or a halogen, the gap in r²SCAN was typically 30 to 50% narrower than HSE06's, which may itself be too wide."], "values": {"filled_shells": {"Pt 5d": {"electrons_per_atom": 7.6, "centre_eV": -3.64, "lower_mark_eV": -6.2, "upper_mark_eV": -0.4}, "Sc 3d": {"electrons_per_atom": 1.2, "centre_eV": -3.42, "lower_mark_eV": -5.9, "upper_mark_eV": -1.1}, "O 2p": {"electrons_per_atom": 5.0, "centre_eV": -3.17, "lower_mark_eV": -5.8, "upper_mark_eV": -1.2}}, "shares_within_0.3_eV_of_the_valence_band_top_percent": {"O 2p": 56, "Pt 5d": 39, "Sc 3d": 3, "the rest": 2}, "shares_within_0.3_eV_of_the_conduction_band_bottom_percent": {"Pt 5d": 43, "O 2p": 31, "Sc 3d": 17, "the rest": 9}, "shares_of_the_highest_filled_state_percent": {"O 2p": 58, "Pt 5d": 38, "Sc 3d": 2, "the rest": 1}, "shares_of_the_lowest_empty_state_percent": {"Pt 5d": 44, "O 2p": 31, "Sc 3d": 13, "the rest": 12}}, "structure": {"cell": {"a": 5.329, "c": 13.891}, "sites": [["Mg", "3a", 0, 0, 0], ["Pt", "3b", 0, 0, 0.5], ["Sc", "6c", 0, 0, 0.2925], ["O", "18f", 0.0251, 0.3049, 0.5919]], "relaxed_in": "r²SCAN", "starting_structure": "a calculated one from the Alexandria database"}, "ground_state": {"method": "r²SCAN", "program": "our DFT code", "energy_above_hull_meV_per_atom": 105, "magnetic_order": "none"}, "run_times": {"this_property": ["Our DFT code, r²SCAN single point with density of states (10 atoms, 6×6×6 k-mesh, 13×13×13 k-mesh for the density of states): 17 s on 16 vCPUs (AMD EPYC)."]}}